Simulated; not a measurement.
{"formula": "Co2O(PO4)", "space_group": "C2/c", "property": "a calculation that gave no result", "of": {"calculation": "magnetocrystalline anisotropy", "settings": {"functional": "r2SCAN", "self-consistent": false}}, "method": {"name": "magnetocrystalline anisotropy, for the crystal as relaxed in r²SCAN+U (U = 2.3 eV on Co)", "program": "dft"}, "notes": ["The remaining notes are on the crystal's structure and ground state.", "In our tests on oxides, the gap in r²SCAN with a U missed measured ones by 0.5 eV on average, and was about as often too wide as too narrow.", "r²SCAN+U can choose the wrong magnetic order, or give one to a crystal that really has none.", "With a U, an order of the d orbitals can distort a crystal far more than it really does."], "structure": {"cell": {"a": 7.491, "b": 12.022, "c": 5.342, "beta": 134.15}, "sites": [["Co", "4a", 0, 0, 0], ["Co", "4c", 0.25, 0.25, 0], ["P", "4e", 0, 0.3719, 0.25], ["O", "4e", 0, 0.8851, 0.25], ["O", "8f", 0.0014, 0.3025, 0.4911], ["O", "8f", 0.2412, 0.4413, 0.4869]], "relaxed_in": "r²SCAN+U (U = 2.3 eV on Co)", "starting_structure": "a calculated one from the Materials Project"}, "ground_state": {"method": "r²SCAN+U", "program": "dft", "energy_above_hull_meV_per_atom": 44, "magnetic_order": "antiferromagnetic"}, "notes_on_the_results": {"notes": ["The anisotropy is not settled, since the spins' response to spin–orbit coupling comes out unstable. An unstable response may be the method's fault, or the calculated collinear order may be no minimum.", "The remaining notes are on the crystal's structure and ground state.", "The crystal's relaxation began in space group Imma with 16 atoms in the primitive cell, and didn't keep that symmetry.", "Another structure of this formula, one from the Materials Project in space group C2/c too, with much the same sites, lies 24 meV per atom below the crystal."]}, "run_times": {"this_calculation": ["r²SCAN single point with force-theorem magnetic anisotropy, stopped by an error, 3 runs (16 atoms, 90 k-points, spin-polarised): 78 s to 4.5 min each on 16 vCPUs, summing to 9.2 min."]}}